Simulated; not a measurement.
{"title": "Cl* + H* → HCl(g), at two top atoms that face each other across a trough (Ge–Cl and Ge–H) on otherwise H-covered Si(110)", "sort": "recombinative desorption", "process": "epitaxy on Si from the vapour, or its doping, pretreatment or contamination", "equation": "Cl* + H* → HCl(g)", "surface": "H-covered Si(110): unreconstructed. Each dangling bond bears H, except at the reacting site. The site is two top atoms that face each other across a trough (Ge and Ge), of which the first bears Cl and the second H. In the equation, * marks a group on the surface.", "series": [{"series": "recombinative desorption, as the site changes (reaction: Cl* + H* → HCl(g); crystal: Si; face: (110); cover of the other sites: H; site's atoms: Ge and Ge)", "what_changes": "the site", "here": "at two top atoms that face each other across a trough (Ge–Cl and Ge–H)"}, {"series": "recombinative desorption, as the reaction changes (crystal: Si; face: (110); cover of the other sites: H; site: two top atoms that face each other across a trough; site's atoms: Ge and Ge)", "what_changes": "the reaction", "here": "Cl* + H* → HCl(g), at two top atoms that face each other across a trough (Ge–Cl and Ge–H)"}, {"series": "recombinative desorption, as the site's atoms change (reaction: Cl* + H* → HCl(g); crystal: Si; face: (110); cover of the other sites: H; site: two top atoms that face each other across a trough)", "what_changes": "the site's atoms", "here": "at two top atoms that face each other across a trough (Ge–Cl and Ge–H)"}], "method": {"slab": "The slab has 5 atomic layers, and was built at the bulk's r²SCAN+rVV10 lattice constants. Its lowest layer is held, as is the underside's ending of H. The top's reconstruction and cover were chosen, and weren't tested against others. For this record DFT relaxed all but the 24 held atoms of the slab's 84 (Ge₂Si₅₈H₂₃Cl), in a periodic cell of 11.53 by 10.87 Å at 90° (1.25 nm²) that is 25 Å high.", "dft": "Plane-wave PAW DFT in our DFT code, with a cutoff of 510 eV (around which the plane waves fade out), a 2×2 mesh of k-points shifted from Γ by 0.5 and 0.5 of a step, Gaussian smearing of 0.02 eV and a dipole correction. Each gas is one molecule in a box, at the same cutoff. Structures were converged on r²SCAN+rVV10's own forces, to 0.03 eV/Å unless a doubt says otherwise, by our optimiser, in which a learned potential only chooses the next point. Each energy is then a single point with a search for lower electronic states, magnetic ones included. The values in HSE06-D3(BJ), rev-vdW-DF2 and RPBE are such single points on r²SCAN+rVV10's structures, and not those methods' own minima or saddles. RPBE has no dispersion term, so can put a state that dispersion binds, as it does a large adsorbed molecule, far too high.", "search": "Paths were searched with the potential PET-MAD (PET-MAD-S 1.6, learned from r²SCAN without spin), with D3(BJ) added. From 1 choice of reacting atoms it relaxed 283 poses with the bonds half made, tried to climb from 1 of them to saddles, and drove the bonds from 30 other starts, and found 31 paths, repeats included. 2 of the lowest paths were then tried in DFT. A path, or another reaction altogether, may exist.", "zero_point_terms": "They are harmonic, from the vibrations of 14 atoms at and around the reacting bonds, with all the others held. Each is for r²SCAN+rVV10's own states, and needn't suit a method whose value is between others."}, "known_errors": ["This sort of step missed our check against measurements. Against 6 measured barriers to the desorption of H₂ from Si, Ge and diamond, and of HCl and HBr from Ge, with zero-point terms added and the lowest of our mechanisms for each, r²SCAN+rVV10 was off by 0.33 eV on average (15% of their mean size), and too high in 4. On the same structures the error was 0.34 eV (15%) in HSE06-D3(BJ), 0.43 eV (19%) in rev-vdW-DF2, 0.49 eV (21%) in RPBE. Of 8 differences over 0.3 eV between those cases, r²SCAN+rVV10 had the right sign in 8, and was off by 0.63 eV (39%) on average. Most of the references rest on desorption peaks with an assumed prefactor, and are uncertain by about 15%. The largest misses, on diamond, are each for one mechanism. ", "In 94 random steps of this kind, a second search with two to four times the tries found a path more than 0.1 eV lower, or one with no barrier, in 6, where barriers averaged 1.0 eV. Six slower ones hadn't ended, and neither search can find a mechanism that wasn't among its routes.", "On our structures, mostly of non-metals, VASP's single points repeated 133 of r²SCAN+rVV10's barriers to 0.008 eV on average (1% of their mean size), and 159 reaction energies to 0.012 eV (1%). A finer k-mesh moved such values by under 0.01 eV on average (under 1%), and by 0.17 eV at most.", "Energies are electronic ones, extrapolated to no smearing, with no zero-point, thermal or entropy terms and no spin–orbit coupling. They hold for this slab and coverage, and the slab's size wasn't varied for this case."], "reacting_bonds": {"where_the_product's_search_began": "the two groups join and leave", "bonds_to_form": ["Cl84–H83"], "bonds_to_break": ["Ge8–H83"], "bonds_free_to_break_or_stay": ["Ge5–Cl84"]}, "outcome": "No path for this step was found, so the barrier is unknown. One search ended thus: “The path has a hump, at which no saddle was found.” The product is the lowest that a separate search with the potential found, relaxed by DFT.", "values": [{"quantity": "barrier", "definition": "No path was found.", "eV": null}, {"quantity": "reaction energy", "definition": "The energy of the products apart less that of the surface before the step. It's negative where the step releases energy. The surface after is the lowest of 3 relaxed forms.", "eV": {"r²SCAN+rVV10": 2.4, "HSE06-D3(BJ)": 2.45, "rev-vdW-DF2": 2.29, "RPBE": 1.85}, "agreement": "The slab's 3 methods with dispersion agree on the sign, and span 0.16 eV, or 7% of r²SCAN+rVV10's value. RPBE, without dispersion, has the same sign as r²SCAN+rVV10.", "zero_point_term_to_add_eV": {"r²SCAN+rVV10": -0.07}}], "states": {"about": "All of these are r²SCAN+rVV10's, unless a key names another method. An atom's number is its place in the cell, and a bonded neighbour is any atom within about 1.3 times the sum of the covalent radii, which at a saddle can be a mere contact. Energies count from the surface before the step, with any arriving gas far away. Stiff vibrations are the harmonic ones above 1300 cm⁻¹, of the atoms around the reacting bonds alone. Bader's charges are left out where their basins were doubtful, and on a slab with covalent bonds between like atoms, where their signs can mislead. Löwdin's are on another scale, and are too positive by the electrons that their orbitals miss, as their mean shows. Atoms' moments are Hirshfeld's. A slab's gap and edges are those of the whole thin slab at its k-points, surface states and underside included, so they aren't the material's own. Those points omit Γ, so they can overstate even the slab's gap, and serve only to compare states. Where a molecule has no bound empty level, its LUMO is a state of its box. The dipole is the whole cell's, and is positive where its positive end is on top.", "in_order": [{"state": "the surface before the step", "is": "a minimum", "energy_eV": 0.0, "lengths_Å": {"Cl84–H83": 2.96, "Ge8–H83": 1.53, "Ge5–Cl84": 2.21}, "stiff_vibrations_per_cm": [2094, 2153, 2154, 2163, 2166], "bonded_neighbours_Å": {"Ge5": "Cl84 2.21, Si3 2.37, Si2 2.37, Si17 2.39", "Ge8": "H83 1.53, Si10 2.37, Si11 2.38, Si20 2.39", "H83": "Ge8 1.53", "Cl84": "Ge5 2.21"}, "loewdin_charges_e": {"Ge5": 0.24, "Ge8": 0.02, "H83": 0.0, "Cl84": -0.28, "mean of all atoms": 0.04}, "gap_eV": {"r²SCAN+rVV10": 2.05, "HSE06-D3(BJ)": 2.49}, "band_edges_from_the_vacuum_eV": {"r²SCAN+rVV10": {"highest_filled": -5.55, "lowest_empty": -3.5}, "HSE06-D3(BJ)": {"highest_filled": -5.79, "lowest_empty": -3.3}}, "dipole_e_Å": -0.19}, {"state": "the surface after the step", "is": "a minimum", "stiff_vibrations_per_cm": [2149, 2151, 2154, 2159], "bonded_neighbours_Å": {"Ge5": "Si2 2.37, Si17 2.37, Si3 2.37", "Ge8": "Si11 2.37, Si10 2.37, Si20 2.37"}, "loewdin_charges_e": {"Ge5": -0.06, "Ge8": -0.06, "mean of all atoms": 0.04}, "moments_muB": {"cell": 0.0, "Ge8": 0.53, "Ge5": -0.53}, "gap_eV": {"r²SCAN+rVV10": 1.03, "HSE06-D3(BJ)": 1.41}, "band_edges_from_the_vacuum_eV": {"r²SCAN+rVV10": {"highest_filled": -5.06, "lowest_empty": -4.03}, "HSE06-D3(BJ)": {"highest_filled": -5.23, "lowest_empty": -3.83}}, "dipole_e_Å": -0.03}, {"state": "the leaving gas", "is": "a molecule of HCl", "lengths_Å": {"Cl84–H83": 1.28}, "stiff_vibrations_per_cm": [2973], "bonded_neighbours_Å": {"H83": "Cl84 1.28", "Cl84": "H83 1.28"}, "loewdin_charges_e": {"H83": 0.28, "Cl84": -0.19, "mean of all atoms": 0.05}, "homo_lumo_gap_eV": {"r²SCAN+rVV10": 7.77, "HSE06-D3(BJ)": 8.29}}]}, "structures": {"about": "Positions in Å of the reacting groups and the atoms that hold them, with the vacuum along +z. The slab is periodic in its plane, so two bonded atoms may be printed a cell apart. The minima and saddles are r²SCAN+rVV10's.", "the surface before the step": "Si2 3.79 1.31 14.89; Si3 7.75 1.31 14.88; Ge5 5.77 2.62 14.84; Ge8 3.83 6.83 14.92; Si10 1.88 8.18 14.88; Si11 5.79 8.17 14.90; Si17 5.77 4.11 12.96; Si20 3.83 5.44 12.98; H83 3.79 5.94 16.17; Cl84 5.77 3.81 16.70", "the surface after the step": "Si2 3.81 1.36 14.90; Si3 7.71 1.36 14.90; Ge5 5.76 2.71 14.88; Ge8 3.85 6.81 14.88; Si10 1.90 8.15 14.90; Si11 5.80 8.16 14.90; Si17 5.77 4.09 12.95; Si20 3.84 5.42 12.95"}, "run_times": ["relaxations with the learned potential PET-MAD and D3(BJ) (84 atoms): 30 s on 8 vCPUs (AMD EPYC).", "search for the step's paths with the learned potential PET-MAD and D3(BJ), 2 runs (84 atoms): 474 to 569 s each on 16 vCPUs (AMD EPYC, Intel Xeon).", "r²SCAN+rVV10 relaxation in our DFT code, with the learned potential PET-MAD choosing the steps, 6 runs (82 to 84 atoms): 48 to 215 s each on 16 vCPUs (AMD EPYC).", "r²SCAN+rVV10 single point in our DFT code, with a search for lower electronic states, 7 runs (82 to 84 atoms): 64 to 222 s each on 16 vCPUs (AMD EPYC).", "r²SCAN+rVV10 search for saddles and their ends in our DFT code, with the learned potential PET-MAD choosing the steps, 2 runs (84 atoms): 8,281 to 13,118 s each on 16 vCPUs (AMD EPYC).", "search for the lowest product with the learned potential PET-MAD and D3(BJ) (84 atoms): 84 s on 16 vCPUs (AMD EPYC).", "r²SCAN+rVV10 relaxation of a molecule in our DFT code, with the learned potential PET-MAD choosing the steps (2 atoms): 22 s on 8 vCPUs (Intel Xeon).", "r²SCAN+rVV10 single point of a molecule in our DFT code, with a search for lower electronic states (2 atoms): 32 s on 8 vCPUs (Intel Xeon).", "rev-vdW-DF2 single point of a molecule in our DFT code, with a search for lower electronic states (2 atoms): 20 s on 8 vCPUs (AMD EPYC).", "RPBE single point of a molecule in our DFT code, with a search for lower electronic states (2 atoms): 9 s on 8 vCPUs (AMD EPYC).", "HSE06-D3(BJ) single point of a molecule in our DFT code, with a search for lower electronic states (2 atoms): 19 s on 8 vCPUs (AMD EPYC).", "rev-vdW-DF2 single point in our DFT code, with a search for lower electronic states, 2 runs (82 to 84 atoms): 56 to 108 s each on 16 vCPUs (AMD EPYC).", "RPBE single point in our DFT code, with a search for lower electronic states, 2 runs (82 to 84 atoms): 44 to 98 s each on 16 vCPUs (AMD EPYC).", "HSE06-D3(BJ) single point in our DFT code, with a search for lower electronic states, 2 runs (82 to 84 atoms): 13 to 26 s each on one H200.", "r²SCAN+rVV10 force constants by finite differences in our DFT code, 2 runs (82 to 84 atoms): 519 to 1,789 s each on 16 vCPUs (AMD EPYC).", "r²SCAN+rVV10 force constants by finite differences in our DFT code (2 atoms): 48 s on 8 vCPUs (Intel Xeon)."]}